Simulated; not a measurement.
{"formula": "HfO2", "space_group": "P2_1/c", "property": "the gap and the moments in a hybrid functional", "method": {"name": "a hybrid functional, starting from the crystal as relaxed in r²SCAN", "program": "dft", "settings": {"hybrid": "B3LYP"}, "run_in": "B3LYP", "as_run": ["The DFT code calculated the crystal as relaxed in r²SCAN, with no atom moved, in B3LYP, which has 20% exact exchange at every range, with parameters fitted to molecules."], "in_general": "Bands and any moments are made self-consistent in the hybrid from the ground state's magnetic order, with atoms held and without spin–orbit coupling. The less a crystal screens, the more exact exchange it needs. In our tests against 125 nonmagnetic solids' measured gaps, HSE06 was mostly nearer where PBE0 gave under 5 eV, which averaged 0.5 too wide. PBE0 was nearer above. Beyond 6.5 eV both fell short. The DFT code gives the levels and the moments, and our own scripts find the band edges among them."}, "notes": ["The DFT code calculated the crystal as relaxed in r²SCAN, with no atom moved, in B3LYP, which has 20% exact exchange at every range, with parameters fitted to molecules."], "values": {"band_gap_by_B3LYP_in_eV": 6.0}, "structure": {"cell": {"a": 5.114, "b": 5.181, "c": 5.296, "beta": 99.49}, "sites": [["Hf", "4e", 0.2238, 0.0419, 0.2919], ["O", "4e", 0.0521, 0.7424, 0.5214], ["O", "4e", 0.4302, 0.1665, 0.6558]], "relaxed_in": "r²SCAN", "starting_structure": "a measured one from the Crystallography Open Database"}, "notes_on_the_results": {"notes": ["Band gap (B3LYP): 6.00 eV, indirect, from Γ to the zone-boundary point k = (0.5, 0, 0). The least direct gap is 6.08 eV, at a point near k = (0.45, 0, 0.13). r²SCAN's own gap is 4.59 eV, and its least direct gap is 4.66 eV. Here k is in the reciprocal axes of the conventional cell."]}, "run_times": {"this_calculation": ["B3LYP single point with band energies (12 atoms, 40 k-points, bands at 5 k-points): 40 s on 16 vCPUs (AMD EPYC)."]}}